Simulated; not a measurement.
{"formula": "KTlHgSe2", "space_group": "Pccm", "property": "spin–orbit splittings at the band edges", "method": {"name": "r²SCAN with spin–orbit coupling", "program": "dft", "known_error": "In our tests on 11 semiconductors with no atom heavier than tellurium, r²SCAN's split-off energies were typically 5% under the measured ones (in Carrier and Wei, arXiv:cond-mat/0403409), while its gaps are usually too narrow, and its spin splittings have had only one test against measurement (Sakano et al., arXiv:1205.3005)."}, "notes": ["The bands, and so the gap, were made self-consistent with spin–orbit coupling, with no atom moved.", "The crystal has an inversion, which with time reversal keeps every level twofold, so no band's spins are split.", "Coordinates of k are in the reciprocal axes of the conventional cell.", "The remaining notes are on the crystal's structure and ground state.", "The gap in r²SCAN+rVV10 is typically 20 to 30% too narrow, by our tests.", "With spin–orbit coupling a gap in r²SCAN+rVV10 is usually too narrow, so it needn't be nearer the real one than the gap without."], "values": {"r²SCAN_gap_without_the_coupling_eV": 1.8, "r²SCAN_gap_with_the_coupling_eV": 1.67, "valence_top_at": "zone-boundary point k = (0, 0.5, 0)", "conduction_bottom_at": "near k = (0, 0.13, 0)", "valence_spin_splitting_meV": 0, "valence_spin_splitting_coefficient_α_eV_Å": 0, "conduction_spin_splitting_meV": 0, "conduction_spin_splitting_coefficient_α_eV_Å": 0}, "structure": {"cell": {"a": 6.747, "b": 7.366, "c": 8.35}, "sites": [["K", "2e", 0, 0, 0.25], ["Tl", "2h", 0.5, 0.5, 0.25], ["Hg", "2c", 0, 0.5, 0], ["Se", "4q", 0.2433, 0.2556, 0]], "relaxed_in": "r²SCAN+rVV10", "starting_structure": "a calculated one from the Alexandria database"}, "ground_state": {"method": "r²SCAN+rVV10", "program": "dft", "energy_above_hull_meV_per_atom": 128, "magnetic_order": "none"}, "notes_on_the_results": {"notes": ["Without the coupling, neither edge is a threefold level that lies clear of the other bands, so no split-off energy is given."]}, "run_times": {"this_property": ["r²SCAN single point, 2 runs (10 atoms): 7 s (24 k-points) and 13 s (96 k-points) on 4 vCPUs (AMD EPYC).", "r²SCAN single point with band energies (10 atoms, 24 k-points, bands at 55 k-points): 6 s on 16 vCPUs (AMD EPYC).", "r²SCAN single point with band energies, 2 runs (10 atoms, 24 k-points): 7 s (bands at 6 k-points) and 14 s (bands at 35 k-points) on 4 vCPUs (AMD EPYC).", "r²SCAN+SOC single point with band energies (10 atoms, 24 k-points, with a search for the band edges over many further k-points): 8 s on 16 vCPUs (AMD EPYC).", "Together these used 6.5 vCPU-minutes."]}}